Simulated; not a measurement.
{"material": "amorphous SiO₂/largely crystalline HfO₂ with an oxide layer of 50% Dy and 50% Ga", "family": "dipole layers between amorphous silica and largely crystalline hafnia", "design": {"dopant": "Ga", "codopant": "Dy", "share": 50}, "added_cations_1e14_per_cm2": {"Dy": 3.63, "Ga": 3.63}, "method": "Learned potentials made this structure. NEP89 quenched the two films, and PET-MAD relaxed them, and then, with every mass set to 25 u, melted the middle of the stack at 5000 K, held it at 3200 K for 4.5 ps, cooled it to 1400 K in 9 ps and then to 100 K, and relaxed it. r²SCAN in our DFT code at 500 eV (PAW, Γ point, dipole correction) then relaxed it for up to 12 steps, towards 0.12 eV/Å. Atoms tagged 0 stayed where the potentials put them, and those tagged 2 moved as one body. The undoped stacks' and crystalline oxides' values were calculated beforehand in our DFT code, with the same PAW files. A threshold shift is the vacuum step of a blank, which is the same stack with a layer of HfO₂, less this stack's. The learned potential is poor for open 4f shells, so it melted Y in place of Dy, and only the DFT relaxation tells the two apart. There Dy is trivalent, with its 4f electrons held in the core, so their levels are left out of the gap.", "check_against_measurements": "This method missed its check: for six elements, differences between mean shifts were 0.32 V off, where 0.25 was allowed and predicting no change gives 0.44. That supports a large change's direction, and not its size. The other quantities are unchecked. Measured with Dy alone, in other stacks: about −0.25 V from a 1 nm cap, of which an unknown share reached the interface (Van Elshocht et al., Journal of Vacuum Science and Technology B 27, 209, 2009). No measured shift was compared for Ga.", "limits": "There is no silicon channel, gate metal or fixed charge, and the layer was put at the interface by hand. The potentials have no explicit long-range electrostatics. PET-MAD's energies favour large dipoles more than r²SCAN's do, so it probably exaggerates differences between layers. The slab's free faces can set its gap. The melt's height is fixed by an assumed volume for each oxide, which the added thickness mostly repeats.", "note": "This is one small glass. Its step scatters from glass to glass by 0.6 to 1.2 V, depending on the layer, so only the mean of many is a prediction. A state's shares are as our DFT code divides it among the atoms, and another division would give other shares.", "caution": "Some of these results are doubtful; see the notes after them.", "zero_of_the_shifts": "The blank only adds HfO₂ to HfO₂, which should shift nothing, yet its vacuum step lies 0.26 ± 0.05 V from that of the stack with no layer, for an unknown cause. So the zero of these shifts is unsure by about that much, and those from the blank were mostly more negative than the measured ones. This layer's mean shift is negative from the blank and positive from the stack with no layer, so the calculation doesn't show which way it moves a threshold.", "threshold_shift_of_all_cells_V": {"mean": -0.204, "standard_error": 0.069, "cells": 127, "mean_from_the_stack_with_no_layer": 0.061}, "r2SCAN": {"vacuum_step_hafnia_less_silica_eV": -2.003, "slab_gap_eV": 3.731, "highest_filled_state_shares": {"O": 0.95, "Si": 0.01, "Hf": 0.02, "Ga": 0.02, "Dy": 0.01}, "lowest_empty_state_shares": {"O": 0.41, "Si": 0.0, "Hf": 0.58, "Ga": 0.0, "Dy": 0.0}, "threshold_shift_V": 0.833, "largest_force_left_eV_per_angstrom": 0.073, "dopants": {"Dy": {"effective_coordination_number": 5.73, "oxygen_bond_angstrom": 2.267, "share_of_its_oxygens_on_Si": 0.38, "share_of_its_oxygens_on_Hf": 0.57}, "Ga": {"effective_coordination_number": 3.91, "oxygen_bond_angstrom": 1.853, "share_of_its_oxygens_on_Si": 0.08, "share_of_its_oxygens_on_Hf": 0.75}}, "Si_O_Si_bridges": 44, "oxygens_on_one_Si": 8, "O_O_bonds": 0}, "structure_from_the_learned_potentials": {"cell_angstrom": [10.5, 10.5, 29.0], "elements": "O O O O O Si Si O O O O O O O Si O O Si O O O Si Si Si Si O O Si O O O Si O Si O O O O O O O Si O O O Si O Si O O Si Si O O Si O Si O O Si Si O O O Si O Si O O Si O Si Hf Hf Hf Hf Hf O O O O Hf O O Hf O Hf Hf Hf O O O O Hf O Hf O O O O O O O O O O O O O O O Hf Hf O Hf O Hf O O O Hf O Hf O O O O Hf O Hf O Hf Hf Hf O O O O O O O O O Hf O O Ga O O Dy O O O O O O O Dy O Dy Dy Ga Ga Ga", "tags": "11101111001111100001111010001011000001101101100001000001001011000110000121212121212221212211122211122221221121121221221211112211111121221221221111111111111111111111", "positions_angstrom": [[3.953, 0.345, 11.869], [2.432, 8.609, 10.865], [2.202, 4.627, 10.142], [6.349, 4.383, 5.841], [6.923, 8.951, 9.379], [3.211, 7.689, 11.975], [1.783, 4.899, 11.703], [4.674, 7.317, 11.387], [3.03, 7.819, 6.194], [0.044, 4.913, 8.572], [10.441, 0.306, 10.116], [8.116, 4.134, 11.977], [7.577, 10.0, 11.766], [5.814, 5.011, 11.552], [3.179, 1.195, 10.742], [4.617, 9.996, 6.362], [5.6, 1.878, 5.848], [1.66, 4.864, 8.628], [2.139, 3.711, 7.596], [2.272, 6.376, 12.135], [7.32, 7.382, 11.465], [6.614, 3.577, 11.582], [2.507, 9.263, 9.396], [7.954, 4.515, 6.106], [6.028, 6.509, 10.954], [3.749, 8.804, 8.543], [10.024, 2.492, 7.527], [2.183, 3.877, 5.975], [6.569, 2.954, 10.046], [4.959, 3.397, 7.921], [1.779, 1.586, 11.514], [9.516, 3.607, 11.457], [3.728, 3.622, 5.545], [8.817, 10.15, 6.242], [9.662, 0.844, 5.51], [1.021, 2.878, 5.38], [1.15, 9.013, 8.54], [0.749, 4.618, 14.698], [6.258, 6.443, 9.335], [2.187, 6.271, 8.033], [0.156, 4.704, 11.708], [1.914, 3.578, 14.361], [5.723, 0.973, 8.32], [9.34, 8.583, 10.058], [2.687, 0.353, 9.477], [6.803, 7.678, 8.393], [1.872, 5.429, 5.566], [10.202, 9.527, 9.024], [5.679, 7.827, 7.224], [9.166, 1.735, 17.787], [5.149, 3.364, 6.293], [10.038, 2.383, 5.899], [9.385, 9.998, 7.743], [8.171, 4.303, 7.721], [5.798, 0.552, 6.738], [4.114, 2.341, 10.138], [9.48, 3.697, 8.469], [8.848, 3.365, 5.36], [9.825, 2.146, 12.193], [4.233, 8.568, 7.028], [7.837, 8.794, 10.757], [9.345, 3.112, 9.938], [7.244, 10.468, 6.358], [8.555, 5.945, 5.589], [9.135, 7.288, 6.308], [2.374, 3.862, 12.799], [5.379, 2.387, 9.106], [8.223, 7.359, 7.667], [0.26, 7.228, 6.486], [1.817, 6.752, 6.522], [8.934, 8.699, 5.507], [0.279, 0.89, 11.578], [0.982, 1.341, 23.204], [6.276, 4.901, 19.569], [3.577, 3.091, 22.119], [0.406, 8.517, 19.566], [8.825, 6.591, 22.096], [3.752, 2.9, 20.044], [2.46, 4.84, 21.824], [7.811, 4.722, 18.302], [7.705, 4.842, 21.812], [4.964, 1.399, 19.506], [4.948, 3.095, 23.593], [7.39, 10.085, 23.629], [6.242, 1.34, 23.216], [9.128, 9.818, 19.938], [3.578, 6.593, 22.117], [4.291, 4.946, 16.394], [8.823, 10.091, 22.095], [2.134, 3.089, 23.64], [8.822, 9.994, 15.36], [9.852, 6.817, 15.552], [2.537, 9.995, 15.82], [6.242, 4.841, 23.213], [10.192, 3.091, 23.571], [0.986, 4.838, 23.206], [9.898, 8.181, 17.898], [2.279, 7.323, 15.678], [4.034, 1.28, 17.655], [4.987, 1.347, 21.634], [4.987, 8.341, 21.632], [7.391, 6.591, 23.627], [2.132, 6.591, 23.633], [6.267, 9.721, 19.435], [7.706, 8.34, 21.808], [10.234, 1.344, 21.614], [5.726, 3.481, 16.334], [2.51, 5.296, 17.332], [10.235, 8.345, 21.616], [3.247, 3.667, 15.264], [5.775, 9.377, 14.749], [6.244, 8.338, 23.211], [4.003, 8.259, 15.399], [7.39, 3.092, 23.629], [0.986, 8.342, 23.204], [3.624, 6.694, 20.082], [3.575, 10.094, 22.116], [4.946, 10.094, 23.588], [3.701, 10.111, 19.875], [2.131, 10.092, 23.637], [2.718, 10.135, 17.761], [8.854, 6.73, 19.994], [7.587, 2.856, 17.281], [6.385, 2.714, 19.077], [10.193, 6.592, 23.57], [4.946, 6.593, 23.592], [0.847, 3.348, 19.29], [4.676, 8.285, 19.418], [4.964, 6.549, 15.565], [1.128, 6.724, 17.109], [4.79, 4.922, 18.399], [9.79, 4.926, 19.316], [8.823, 3.092, 22.096], [10.286, 1.676, 19.408], [2.459, 1.343, 21.821], [10.234, 4.839, 21.618], [10.274, 5.091, 17.391], [2.461, 8.345, 21.823], [4.985, 4.846, 21.633], [1.998, 8.281, 18.316], [10.19, 10.097, 23.57], [7.706, 1.34, 21.818], [0.862, 6.336, 19.391], [7.781, 8.446, 19.138], [6.269, 2.424, 12.62], [1.281, 2.053, 14.541], [4.874, 1.856, 16.008], [8.724, 3.344, 15.546], [6.631, 1.135, 16.493], [9.709, 1.413, 14.485], [6.302, 6.993, 19.437], [8.941, 3.146, 20.078], [4.349, 8.804, 17.452], [4.359, 1.17, 14.45], [1.04, 0.052, 18.968], [0.302, 0.014, 12.94], [7.478, 8.54, 17.12], [2.651, 4.775, 19.39], [3.357, 8.541, 13.366], [5.857, 0.336, 12.9], [2.518, 0.283, 13.729], [6.966, 9.921, 15.985], [9.112, 8.334, 16.169], [9.736, 4.898, 15.636]]}, "structure_after_r2SCAN": {"cell_angstrom": [10.5, 10.5, 29.0], "elements": "O O O O O Si Si O O O O O O O Si O O Si O O O Si Si Si Si O O Si O O O Si O Si O O O O O O O Si O O O Si O Si O O Si Si O O Si O Si O O Si Si O O O Si O Si O O Si O Si Hf Hf Hf Hf Hf O O O O Hf O O Hf O Hf Hf Hf O O O O Hf O Hf O O O O O O O O O O O O O O O Hf Hf O Hf O Hf O O O Hf O Hf O O O O Hf O Hf O Hf Hf Hf O O O O O O O O O Hf O O Ga O O Dy O O O O O O O Dy O Dy Dy Ga Ga Ga", "tags": "11101111001111100001111010001011000001101101100001000001001011000110000121212121212221212211122211122221221121121221221211112211111121221221221111111111111111111111", "positions_angstrom": [[4.039, 0.293, 11.659], [2.435, 8.634, 10.821], [2.22, 4.602, 10.114], [6.349, 4.383, 5.841], [6.925, 8.93, 9.399], [3.262, 7.643, 11.822], [1.866, 4.853, 11.68], [4.68, 7.238, 11.183], [3.03, 7.819, 6.194], [0.044, 4.913, 8.572], [10.436, 0.282, 10.114], [8.182, 4.11, 11.938], [7.75, 9.965, 11.712], [5.871, 4.984, 11.526], [3.201, 1.205, 10.634], [4.617, 9.996, 6.362], [5.6, 1.878, 5.848], [1.66, 4.864, 8.628], [2.139, 3.711, 7.596], [2.31, 6.356, 12.074], [7.342, 7.341, 11.44], [6.679, 3.562, 11.548], [2.503, 9.302, 9.355], [7.954, 4.515, 6.106], [6.073, 6.459, 10.887], [3.749, 8.804, 8.543], [10.024, 2.492, 7.527], [2.183, 3.877, 5.975], [6.619, 2.933, 10.012], [4.959, 3.397, 7.921], [1.823, 1.537, 11.464], [9.584, 3.538, 11.473], [3.728, 3.622, 5.545], [8.817, 10.15, 6.242], [9.662, 0.844, 5.51], [1.021, 2.878, 5.38], [1.15, 9.013, 8.54], [1.198, 4.578, 14.655], [6.33, 6.386, 9.283], [2.187, 6.271, 8.033], [0.248, 4.599, 11.799], [2.229, 3.436, 14.212], [5.723, 0.973, 8.32], [9.38, 8.51, 10.011], [2.667, 0.401, 9.359], [6.803, 7.678, 8.393], [1.872, 5.429, 5.566], [10.202, 9.527, 9.024], [5.679, 7.827, 7.224], [9.593, 1.583, 17.206], [5.149, 3.364, 6.293], [10.038, 2.383, 5.899], [9.385, 9.998, 7.743], [8.171, 4.303, 7.721], [5.798, 0.552, 6.738], [4.124, 2.389, 10.1], [9.48, 3.697, 8.469], [8.848, 3.365, 5.36], [9.88, 2.08, 12.21], [4.233, 8.568, 7.028], [7.904, 8.732, 10.729], [9.419, 3.088, 9.94], [7.244, 10.468, 6.358], [8.555, 5.945, 5.589], [9.135, 7.288, 6.308], [2.608, 3.794, 12.651], [5.401, 2.396, 9.091], [8.223, 7.359, 7.667], [0.26, 7.228, 6.486], [1.817, 6.752, 6.522], [8.934, 8.699, 5.507], [0.32, 0.842, 11.568], [1.376, 1.144, 22.793], [6.575, 4.712, 19.216], [3.97, 2.894, 21.708], [0.713, 8.254, 19.145], [9.219, 6.394, 21.685], [4.143, 2.721, 19.646], [2.854, 4.643, 21.413], [8.138, 4.554, 17.978], [8.099, 4.645, 21.401], [5.344, 1.186, 19.109], [5.341, 2.898, 23.182], [7.783, 9.888, 23.218], [6.635, 1.142, 22.805], [9.467, 9.627, 19.533], [3.971, 6.396, 21.706], [4.665, 4.83, 16.016], [9.217, 9.894, 21.684], [2.528, 2.892, 23.23], [9.069, 9.799, 15.082], [10.123, 6.659, 15.106], [2.732, 9.819, 15.556], [6.636, 4.644, 22.802], [10.585, 2.894, 23.16], [1.38, 4.641, 22.795], [10.181, 7.988, 17.483], [2.626, 7.141, 15.267], [4.362, 1.098, 17.315], [5.38, 1.15, 21.223], [5.381, 8.144, 21.222], [7.784, 6.394, 23.216], [2.526, 6.394, 23.222], [6.621, 9.546, 19.031], [8.1, 8.143, 21.398], [10.628, 1.147, 21.204], [6.098, 3.35, 15.977], [2.881, 5.144, 16.946], [10.628, 8.148, 21.205], [3.631, 3.437, 15.023], [6.026, 9.269, 14.428], [6.637, 8.141, 22.8], [4.335, 8.13, 15.076], [7.784, 2.895, 23.218], [1.38, 8.145, 22.793], [4.005, 6.485, 19.673], [3.969, 9.897, 21.705], [5.34, 9.897, 23.177], [4.063, 9.906, 19.507], [2.525, 9.894, 23.226], [3.023, 9.957, 17.449], [9.276, 6.588, 19.589], [7.899, 2.734, 16.921], [6.738, 2.533, 18.702], [10.586, 6.395, 23.16], [5.34, 6.396, 23.182], [1.19, 3.145, 18.838], [5.048, 8.089, 19.032], [5.319, 6.431, 15.172], [1.474, 6.514, 16.652], [5.137, 4.748, 18.001], [10.14, 4.737, 18.915], [9.217, 2.895, 21.685], [10.621, 1.488, 18.936], [2.852, 1.146, 21.41], [10.628, 4.642, 21.207], [10.54, 4.954, 17.012], [2.855, 8.148, 21.412], [5.378, 4.649, 21.222], [2.295, 8.076, 17.901], [10.584, 9.9, 23.159], [8.099, 1.143, 21.407], [1.227, 6.116, 18.981], [8.133, 8.252, 18.736], [6.315, 2.413, 12.573], [1.528, 1.965, 14.41], [5.148, 1.763, 15.685], [8.968, 3.285, 15.172], [6.95, 1.001, 16.135], [9.957, 1.282, 14.552], [6.678, 6.798, 19.075], [9.293, 2.908, 19.643], [4.664, 8.633, 17.101], [4.512, 0.979, 14.238], [1.361, -0.141, 18.613], [0.417, -0.066, 12.896], [7.716, 8.305, 16.738], [2.996, 4.573, 18.983], [3.559, 8.515, 13.158], [5.962, 0.307, 12.667], [2.65, 0.132, 13.514], [7.237, 9.759, 15.661], [9.353, 8.117, 15.783], [9.996, 4.797, 15.246]]}, "notes_on_the_results": {"known_limit": "Where our DFT code holds a lanthanide's 4f shell in the core, it uses pslibrary's PAW files with an added f projector. That projector was set by agreement with VASP, so a repeat in VASP isn't wholly independent. "}, "run_times": ["melt and quench of 2 cells with the learned potential PET-MAD, 64 runs (164 atoms): 2,379 to 7,115 s each on 4 vCPUs (AMD EPYC, Intel Xeon).", "r²SCAN relaxation in our DFT code, 128 runs (164 atoms): 133 to 1,207 s each on 16 vCPUs (AMD EPYC, Intel Xeon).", "HSE06 single point in our DFT code, 4 runs (164 atoms): 446 to 975 s each on 16 vCPUs (AMD EPYC, Intel Xeon)."]}